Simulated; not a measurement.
{"formula": "CuVF6", "space_group": "P-1", "property": "electric field gradients and quadrupole couplings", "method": {"name": "r²SCAN", "program": "dft", "known_error": "In our tests on 74 crystals, none a known magnet or with a U, 83 quadrupole couplings lay typically 10% from the measured ones, but small ones can be far off, and in four salts with nearly degenerate d orbitals Fe's Mössbauer splittings were mostly 1.6 to 3 times too large."}, "notes": ["The gradients are for atoms at rest. Vzz is the tensor's principal value of largest size. A coupling is the size of eQVzz/h, for the isotope's tabulated quadrupole moment Q (Stone, IAEA, INDC(NDS)-0833, 2021). A site's number counts its element's sites in the structure's order.", "The gradients are those of the magnetic state, whose order, uneven filling of the orbitals or slight distortion can give a site a gradient or an asymmetry that the structure's symmetry forbids. Where it makes a site's atoms differ, the largest is given. An NQR line leaves out the hyperfine field of that order, which would split it.", "The remaining notes are on the crystal's structure and ground state.", "r²SCAN can choose the wrong magnetic order, or give one to a crystal that really has none."], "caution": "The crystal's structure or ground state is in some doubt; see the notes after the results.", "structure": {"cell": {"a": 4.877, "b": 4.982, "c": 5.212, "alpha": 116.43, "beta": 89.97, "gamma": 117.69}, "sites": [["Cu", "1a", 0, 0, 0], ["V", "1f", 0.5, 0, 0.5], ["F", "2i", 0.1286, 0.8819, 0.2614], ["F", "2i", 0.2612, 0.8753, 0.7536], ["F", "2i", 0.4114, 0.5625, 0.2769]], "relaxed_in": "r²SCAN", "starting_structure": "a calculated one, made by putting other elements into a structure from the Materials Project or the Crystallography Open Database and relaxing it with the learned potential PET-OMat"}, "values": {"sites": {"Cu": {"Vzz_1e21_V_per_m2": -20.1, "asymmetry": 0.12, "Vzz_axis": "at 88° to its shortest bond (to F)", "isotope": "63Cu", "quadrupole_coupling_size_MHz": 107, "highest_NQR_line_MHz": 53.5}, "V": {"Vzz_1e21_V_per_m2": 4.43, "asymmetry": 0.35, "isotope": "51V", "quadrupole_coupling_size_MHz": 5.57, "highest_NQR_line_MHz": 1.18}, "F1": {"Vzz_1e21_V_per_m2": 12.1, "asymmetry": 0.25}, "F2": {"Vzz_1e21_V_per_m2": 12.2, "asymmetry": 0.39}, "F3": {"Vzz_1e21_V_per_m2": 6.43, "asymmetry": 0.21}}}, "ground_state": {"method": "r²SCAN", "program": "dft", "energy_above_hull_meV_per_atom": 0, "magnetic_order": "ferrimagnetic"}, "notes_on_the_results": {"notes": ["By Löwdin's projections, Cu's d orbitals hold 9.17 electrons, and dxy + dx²−y² − (dxz + dyz)/2 − dz² is −0.69, with z along the axis of Vzz. These counts move charge from anions to cations, so they compare only between sites with like neighbours, and to about 0.03 electron. A positive imbalance makes Vzz more positive, but uneven p orbitals, which aren't counted, often outweigh it.", "The remaining notes are on the crystal's structure and ground state.", "Without a U, the gap in r²SCAN of a compound with moments on an open d shell can be several times too narrow."]}, "run_times": {"this_property": ["r²SCAN single point with electric field gradients (8 atoms, 384 k-points, spin-polarised): 27 s on 16 vCPUs (AMD EPYC).", "r²SCAN single point (8 atoms, 384 k-points, spin-polarised): 28 s on 16 vCPUs (AMD EPYC).", "Together these used 15 vCPU-minutes."]}}